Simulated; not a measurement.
{"formula": "Zr2IrAu", "space_group": "P4/mmm", "property": "electric field gradients and quadrupole couplings", "method": {"name": "r²SCAN", "program": "dft", "known_error": "These runs use the DFT code's usual PAW data, as the ground state did."}, "notes": ["The gradients are for atoms at rest. Vzz is the tensor's principal value of largest size. A coupling is the size of eQVzz/h, for the isotope's tabulated quadrupole moment Q (Stone, IAEA, INDC(NDS)-0833, 2021).", "Spin–orbit coupling is left out, which can move the gradients at and beside Ir and Au. In our tests it moved some heavy elements' by next to nothing, and Bi's in Bi₂Se₃ by over half.", "The gradients are those of the magnetic state, whose order, uneven filling of the orbitals or slight distortion can give a site a gradient or an asymmetry that the structure's symmetry forbids. Where it makes a site's atoms differ, the largest is given. An NQR line leaves out the hyperfine field of that order, which would split it.", "The remaining notes are on the crystal's structure and ground state.", "The crystal lies 101 meV per atom above another structure of this formula, one from Alexandria in space group Amm2."], "caution": "Some of these results are doubtful; see the notes after them.", "structure": {"cell": {"a": 3.098, "c": 7.759}, "sites": [["Zr", "2g", 0, 0, 0.2334], ["Ir", "1c", 0.5, 0.5, 0], ["Au", "1d", 0.5, 0.5, 0.5]], "relaxed_in": "r²SCAN", "starting_structure": "a calculated one from the Alexandria database"}, "values": {"sites": {"Zr": {"Vzz_1e21_V_per_m2": -0.63, "asymmetry": 0.0, "isotope": "91Zr", "quadrupole_coupling_size_MHz": 2.66, "highest_NQR_line_MHz": 0.799}, "Ir": {"Vzz_1e21_V_per_m2": -4.16, "asymmetry": 0.0, "isotope": "191Ir", "quadrupole_coupling_size_MHz": 82.1, "highest_NQR_line_MHz": 41.1}, "Au": {"Vzz_1e21_V_per_m2": -6.95, "asymmetry": 0.0, "Vzz_axis": "along c", "isotope": "197Au", "quadrupole_coupling_size_MHz": 91.9, "highest_NQR_line_MHz": 46.0}}}, "ground_state": {"method": "r²SCAN", "program": "dft", "energy_above_hull_meV_per_atom": 101, "magnetic_order": "ferromagnetic", "kind_of_order_is_decided_in_this_method": false}, "notes_on_the_results": {"notes": ["By Löwdin's projections in the DFT code, Au's d orbitals hold 9.57 electrons, and dxy + dx²−y² − (dxz + dyz)/2 − dz² is +0.04, with z along the axis of Vzz. These counts move charge from anions to cations, so they compare only between sites with like neighbours, and to about 0.03 electron. A positive imbalance makes Vzz more positive, but uneven p orbitals, which aren't counted, often outweigh it.", "The gradient at Au is less sure than the known error says. Those of linear gold(I) were 11 to 38% too small, and those of square-planar gold(III) up to 1.9 mm/s off, most of all where the measured one is near zero.", "The gradient at Ir is less sure than the known error says.", "At Zr and Ir, a coarser mesh of k-points may change the gradient by up to a quarter, or by 0.04 × 10²¹ V/m² where it is small.", "The remaining notes are on the crystal's structure and ground state.", "The crystal's relaxation began in space group Pmmm with 4 atoms in the primitive cell, and ended within 0.03 Å of the higher symmetry of space group P4/mmm.", "The magnetic order is undecided, since the lowest states are too close to rank with confidence. DFT often gives a metal weak moments that the real one lacks, so this one's may not be real."]}, "run_times": {"this_property": ["r²SCAN single point with electric field gradients (4 atoms, 12,960 k-points, spin-polarised): 3.1 min on 16 vCPUs (Intel Xeon).", "r²SCAN single point with electric field gradients on a coarser k-mesh as a check (4 atoms, 5,054 k-points, spin-polarised): 3.1 min on 16 vCPUs (Intel Xeon).", "r²SCAN single point (4 atoms, 2,700 k-points, spin-polarised): 19 s on 16 vCPUs (AMD EPYC).", "Together these used 1.8 vCPU-hours."]}}